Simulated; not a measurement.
{"formula": "Y3Rh", "space_group": "Pnma", "property": "electric field gradients and quadrupole couplings", "method": {"name": "r²SCAN", "program": "dft", "known_error": "In our tests on 74 crystals, none a known magnet or with a U, 83 quadrupole couplings lay typically 10% from the measured ones, but small ones can be far off, and in four salts with nearly degenerate d orbitals Fe's Mössbauer splittings were mostly 1.6 to 3 times too large."}, "notes": ["The gradients are for atoms at rest. Vzz is the tensor's principal value of largest size. A site's number counts its element's sites in the structure's order.", "The gradients are those of the magnetic state, whose order, uneven filling of the orbitals or slight distortion can give a site a gradient or an asymmetry that the structure's symmetry forbids. Where it makes a site's atoms differ, the largest is given."], "caution": "Some of these results are doubtful; see the notes after them.", "structure": {"cell": {"a": 7.149, "b": 9.6, "c": 6.356}, "sites": [["Y", "4c", 0.0392, 0.25, 0.1407], ["Y", "8d", 0.1726, 0.0652, 0.6749], ["Rh", "4c", 0.3807, 0.25, 0.9435]], "relaxed_in": "r²SCAN", "starting_structure": "a calculated one from the Materials Project"}, "values": {"sites": {"Y1": {"Vzz_1e21_V_per_m2": -4.6, "asymmetry": 0.45}, "Y2": {"Vzz_1e21_V_per_m2": 3.82, "asymmetry": 0.7}, "Rh": {"Vzz_1e21_V_per_m2": 10.2, "asymmetry": 0.48, "Vzz_axis": "along a"}}}, "ground_state": {"method": "r²SCAN", "program": "dft", "energy_above_hull_meV_per_atom": 0, "magnetic_order": "ferromagnetic"}, "notes_on_the_results": {"notes": ["By Löwdin's projections, Rh's d orbitals hold 8.48 electrons, and dxy + dx²−y² − (dxz + dyz)/2 − dz² is +0.01, with z along the axis of Vzz. These counts move charge from anions to cations, so they compare only between sites with like neighbours, and to about 0.03 electron. A positive imbalance makes Vzz more positive, but uneven p orbitals, which aren't counted, often outweigh it.", "At Y1 and Y2, a coarser mesh of k-points may change the gradient by up to a quarter, or by 0.04 × 10²¹ V/m² where it is small.", "The remaining notes are on the crystal's structure and ground state.", "DFT often gives a metal weak moments that the real one lacks, so this one's may not be real."]}, "run_times": {"this_property": ["r²SCAN single point with electric field gradients, 2 runs (16 atoms, spin-polarised): 56 s (240 k-points) and 86 s (448 k-points) on 16 vCPUs (AMD EPYC).", "r²SCAN single point (16 atoms, 240 k-points, spin-polarised): 75 s on 16 vCPUs (AMD EPYC).", "Together these used 58 vCPU-minutes."]}}